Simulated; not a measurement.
{"formula": "Rb2MgSnSe4", "space_group": "I-42m", "property": "orbital make-up of the electronic states", "method": {"name": "r²SCAN+rVV10, with Löwdin's projections of the states", "program": "our DFT code", "known_error": "In our tests on 61 crystals, our DFT code and VASP agreed within 0.05 eV on a centre and 1 point on a share nine times in ten, but another choice of orbitals often changes a share by 10 to 60% of itself, and typically moves a centre by 0.1 eV, or by 0.3 for an early metal's d and 0.7 for a metal's p."}, "notes": ["Our DFT code projects the states on free atoms' orbitals, made orthogonal by Löwdin's method, and our own script averages over energy, so counts and shares are approximate.", "A shell's centre is the mean energy of the middle 80% of its filled states, over all its element's atoms, and its marks are the means around their 10% and 90% points. Its count includes its share of the bonds, so a formally empty shell has one too.", "Energies are from the valence-band top, and states are counted down to −17 eV. A shell may have gaps between its marks, so its centre is a mean and needn't be a level. Weight in a distant band can pull a mark far out, and the centre too.", "The shares of the highest filled and the lowest empty state are means over any states that are degenerate with them. Those within 0.3 eV can differ, since a flatter band nearby can outweigh that state.", "The rest of the states lies in shells that aren't named, such as most elements' outer s, or in no orbital, as between the atoms. At the lowest empty state it is so large that the named shells are a poor description. Most metals' empty p shells aren't projected on, so their neighbours' counts and shares take in part of that weight.", "These states are calculated without spin–orbit coupling, which would split Rb 4p, Se 4p and Sn 5p.", "The remaining notes are on the crystal's structure and ground state.", "The gap in r²SCAN+rVV10 is typically 20 to 30% too narrow, by our tests.", "With spin–orbit coupling a gap in r²SCAN+rVV10 is usually too narrow, so it needn't be nearer the real one than the gap without."], "values": {"filled_shells": {"Rb 4p": {"electrons_per_atom": 6.0, "centre_eV": -10.25, "lower_mark_eV": -10.9, "upper_mark_eV": -10.0}, "Sn 5s": {"electrons_per_atom": 1.2, "centre_eV": -7.31, "lower_mark_eV": -12.6, "upper_mark_eV": -6.0}, "Sn 5p": {"electrons_per_atom": 2.1, "centre_eV": null, "lower_mark_eV": null, "upper_mark_eV": -1.9}, "Se 4p": {"electrons_per_atom": 4.9, "centre_eV": -1.31, "lower_mark_eV": -3.4, "upper_mark_eV": -0.4}}, "shares_within_0.3_eV_of_the_valence_band_top_percent": {"Se 4p": 97, "the rest": 2}, "shares_within_0.3_eV_of_the_conduction_band_bottom_percent": {"Se 4p": 53, "Sn 5s": 32, "Sn 5p": 1, "the rest": 14}, "shares_of_the_highest_filled_state_percent": {"Se 4p": 98, "the rest": 2}, "shares_of_the_lowest_empty_state_percent": {"Se 4p": 38, "Sn 5s": 17, "the rest": 45}}, "structure": {"cell": {"a": 8.284, "c": 6.87}, "sites": [["Rb", "4c", 0, 0.5, 0], ["Mg", "2a", 0, 0, 0], ["Sn", "2b", 0, 0, 0.5], ["Se", "8i", 0.1651, 0.1651, 0.2582]], "relaxed_in": "r²SCAN+rVV10", "starting_structure": "a calculated one, made by putting other elements into a structure from the Materials Project or the Crystallography Open Database and relaxing it with the learned potential PET-OMat"}, "ground_state": {"method": "r²SCAN+rVV10", "program": "our DFT code", "energy_above_hull_meV_per_atom": 0, "magnetic_order": "none"}, "notes_on_the_results": {"notes": ["Part of Sn 5p lies far down, among the s bands, which pull its lower mark down to −11.8 eV, and can pull its centre too, which comes out at −4.52 eV, so neither is given as a value.", "The highest energy at which Rb 4p holds most of the states is −9.75 eV, and the next band begins 3.50 eV above that."]}, "run_times": {"this_property": ["Our DFT code, r²SCAN+rVV10 single point with density of states (8 atoms, 5×5×5 k-mesh, 11×11×11 k-mesh for the density of states): 23 s on 16 vCPUs (AMD EPYC)."]}}